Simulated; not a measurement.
{"material": "amorphous SiO₂/largely crystalline HfO₂ with an oxide layer of 75% B and 25% Ga", "family": "dipole layers between amorphous silica and largely crystalline hafnia", "design": {"dopant": "B", "codopant": "Ga", "share": 25}, "added_cations_1e14_per_cm2": {"B": 5.44, "Ga": 1.81}, "method": "Learned potentials made this structure. NEP89 quenched the two films, and PET-MAD relaxed them, and then, with every mass set to 25 u, melted the middle of the stack at 5000 K, held it at 3200 K for 4.5 ps, cooled it to 1400 K in 9 ps and then to 100 K, and relaxed it. r²SCAN at 500 eV (PAW, Γ point, dipole correction) then relaxed it for up to 12 steps, towards 0.12 eV/Å. Atoms tagged 0 stayed where the potentials put them, and those tagged 2 moved as one body. The undoped stacks' and crystalline oxides' values were calculated beforehand in the DFT code, with the same PAW files. A threshold shift is the vacuum step of a blank, which is the same stack with a layer of HfO₂, less this stack's.", "check_against_measurements": "This method missed its check: for six elements, differences between mean shifts were 0.32 V off, where 0.25 was allowed and predicting no change gives 0.44. That supports a large change's direction, and not its size. The other quantities are unchecked. No measured shift was compared for B. No measured shift was compared for Ga.", "limits": "There is no silicon channel, gate metal or fixed charge, and the layer was put at the interface by hand. The potentials have no explicit long-range electrostatics. PET-MAD's energies favour large dipoles more than r²SCAN's do, so it probably exaggerates differences between layers. The slab's free faces can set its gap. The melt's height is fixed by an assumed volume for each oxide, which the added thickness mostly repeats.", "note": "This is one small glass. Its step scatters from glass to glass by 0.6 to 1.2 V, depending on the layer, so only the mean of many is a prediction. A state's shares are as the DFT code divides it among the atoms, and another division would give other shares.", "zero_of_the_shifts": "The blank only adds HfO₂ to HfO₂, which should shift nothing, yet its vacuum step lies 0.26 ± 0.05 V from that of the stack with no layer, for an unknown cause. So the zero of these shifts is unsure by about that much, and those from the blank were mostly more negative than the measured ones.", "threshold_shift_of_all_cells_V": {"mean": 0.026, "standard_error": 0.08, "cells": 128, "mean_from_the_stack_with_no_layer": 0.29}, "r2SCAN": {"vacuum_step_hafnia_less_silica_eV": -0.495, "slab_gap_eV": 4.373, "highest_filled_state_shares": {"Si": 0.02, "O": 0.94, "Hf": 0.01, "B": 0.03, "Ga": 0.0}, "lowest_empty_state_shares": {"Si": 0.0, "O": 0.37, "Hf": 0.61, "B": 0.01, "Ga": 0.0}, "threshold_shift_V": 0.099, "largest_force_left_eV_per_angstrom": 0.467, "dopants": {"B": {"effective_coordination_number": 2.93, "oxygen_bond_angstrom": 1.368, "share_of_its_oxygens_on_Si": 0.41, "share_of_its_oxygens_on_Hf": 0.47}, "Ga": {"effective_coordination_number": 3.98, "oxygen_bond_angstrom": 1.873, "share_of_its_oxygens_on_Si": 0.22, "share_of_its_oxygens_on_Hf": 0.78}}, "Si_O_Si_bridges": 40, "oxygens_on_one_Si": 16, "O_O_bonds": 0}, "structure_from_the_learned_potentials": {"cell_angstrom": [10.5, 10.5, 30.0], "elements": "Si O O Si Si Si Si O O Si Si O Si O O O O O O Si O O Si O O O O Si O Si O Si O O O O O O Si O O O Si O Si O Si Si O Si O Si Si O O Si O O O O O O O Si O Si O O O O O O O O O O Hf O O O O O O Hf Hf O Hf Hf Hf Hf O Hf O O Hf Hf Hf O O O O O O Hf Hf O O O O O O O Hf O O Hf O O O O O Hf O Hf O O O O O O O Hf O Hf O Hf Hf O O O Hf O Hf Hf B O O O O Ga O B O O O O O B B B O O B Ga", "tags": "11100111110010101000110110011010100010101011100001110010100110110111010111121121121111111211121121112122112111212211122121112212122112112111221111111111111111111111", "positions_angstrom": [[8.607, 1.516, 15.76], [4.374, 4.772, 10.763], [3.865, 7.45, 10.917], [3.596, 3.694, 6.832], [5.059, 10.08, 8.652], [3.434, 7.1, 14.235], [2.008, 6.106, 16.87], [4.957, 3.042, 14.931], [5.358, 10.291, 15.626], [2.98, 0.172, 13.342], [6.963, 6.134, 8.419], [6.933, 4.547, 8.71], [9.852, 9.464, 11.33], [4.485, 0.013, 5.441], [2.818, 6.345, 15.504], [4.47, 0.942, 7.956], [1.986, 0.617, 12.095], [0.477, 1.61, 8.099], [4.698, 9.013, 7.504], [1.615, 8.083, 7.291], [3.797, 6.026, 13.058], [10.254, 5.809, 9.57], [4.222, 6.594, 6.785], [10.036, 2.199, 16.105], [7.939, 3.76, 11.044], [10.227, 4.294, 7.441], [6.672, 10.283, 8.818], [4.615, 8.791, 11.326], [2.278, 0.134, 14.778], [5.058, 1.201, 6.438], [6.274, 3.683, 17.182], [3.952, 9.093, 6.04], [10.074, 10.332, 9.963], [4.401, 7.62, 5.504], [2.312, 8.982, 6.082], [0.42, 6.954, 7.218], [2.282, 8.069, 13.548], [8.428, 6.353, 7.717], [4.392, 3.389, 9.887], [5.656, 6.439, 7.527], [0.673, 8.667, 11.902], [4.059, 3.789, 8.379], [2.893, 2.005, 11.924], [3.411, 2.233, 10.437], [7.255, 3.276, 9.662], [4.502, 2.638, 5.988], [7.608, 0.792, 7.919], [0.862, 3.185, 7.916], [8.03, 2.126, 8.791], [7.346, 7.497, 11.155], [7.356, 2.142, 14.966], [0.805, 4.885, 10.401], [9.959, 5.845, 7.957], [2.048, 3.235, 6.816], [8.702, 8.336, 11.084], [10.395, 0.1, 8.353], [6.85, 7.123, 9.67], [1.39, 3.783, 9.343], [3.802, 5.15, 6.183], [4.432, 9.814, 10.106], [4.186, 9.547, 12.778], [8.996, 0.065, 7.49], [8.636, 4.526, 13.575], [3.514, 5.954, 11.448], [0.916, 9.347, 8.092], [7.547, 4.577, 12.419], [5.816, 2.656, 10.026], [6.122, 8.422, 11.741], [6.688, 1.162, 6.603], [1.983, 5.828, 10.977], [2.917, 7.122, 7.7], [7.385, 6.157, 12.025], [7.506, 8.575, 16.282], [1.292, 0.852, 20.41], [4.777, 7.892, 14.822], [6.781, 0.324, 24.559], [5.741, 1.728, 16.171], [9.216, 7.602, 17.661], [8.711, 6.1, 22.918], [1.672, 3.435, 19.856], [6.721, 1.887, 19.854], [9.975, 4.06, 22.177], [2.584, 4.787, 17.694], [6.931, 10.322, 19.819], [2.606, 8.765, 19.112], [0.681, 8.656, 19.863], [1.081, 0.769, 16.337], [7.845, 3.038, 18.589], [0.231, 2.413, 21.121], [5.309, 5.9, 23.428], [8.929, 7.267, 20.628], [5.635, 2.383, 21.611], [0.57, 5.4, 16.504], [3.622, 9.491, 23.386], [5.689, 8.578, 17.017], [10.355, 5.967, 21.586], [7.648, 7.678, 22.212], [3.646, 0.068, 20.374], [2.496, 10.364, 17.864], [2.222, 3.368, 12.38], [6.693, 4.901, 24.402], [0.149, 4.225, 11.728], [0.413, 7.601, 22.682], [5.541, 9.942, 23.368], [5.279, 7.045, 19.975], [6.368, 8.616, 20.804], [7.455, 2.766, 22.469], [6.167, 6.238, 21.66], [4.176, 2.781, 20.186], [3.429, 7.842, 20.893], [2.033, 2.563, 22.303], [9.09, 0.235, 14.848], [2.785, 0.635, 22.131], [6.107, 7.971, 23.538], [8.954, 4.501, 17.652], [8.45, 6.093, 18.919], [0.755, 4.023, 14.058], [6.427, 0.356, 21.751], [4.667, 4.187, 22.405], [6.74, 7.256, 18.545], [3.555, 6.632, 23.93], [2.966, 4.194, 21.33], [4.246, 2.208, 17.663], [9.98, 5.487, 14.606], [8.59, 9.357, 22.83], [9.934, 0.892, 22.274], [7.335, 9.802, 13.478], [8.946, 2.487, 24.508], [6.149, 3.945, 12.994], [1.882, 5.726, 21.896], [4.502, 1.378, 22.955], [0.429, 3.972, 18.132], [4.122, 5.339, 19.914], [8.223, 1.016, 23.389], [7.161, 4.678, 19.563], [10.262, 9.439, 21.575], [8.348, 4.143, 23.603], [9.669, 2.683, 19.395], [10.381, 5.437, 19.578], [1.501, 2.243, 17.632], [2.505, 7.759, 22.686], [1.5, 9.69, 22.434], [2.818, 1.496, 19.052], [4.411, 4.171, 18.304], [5.964, 4.855, 16.419], [8.892, 9.96, 19.83], [0.204, 6.93, 13.496], [3.945, 1.49, 13.078], [10.391, 10.047, 17.14], [9.922, 9.072, 18.537], [5.16, 5.68, 17.126], [8.565, 10.324, 13.63], [7.762, 1.408, 17.228], [4.317, 8.0, 18.416], [1.868, 7.406, 17.79], [6.266, 4.986, 15.115], [5.912, 10.128, 18.178], [1.016, 7.867, 12.968], [0.997, 3.847, 12.772], [8.491, 7.655, 16.431], [8.708, 6.699, 15.551], [9.386, 10.447, 12.533], [5.792, 3.933, 14.309], [5.73, 9.356, 14.062]]}, "structure_after_r2SCAN": {"cell_angstrom": [10.5, 10.5, 30.0], "elements": "Si O O Si Si Si Si O O Si Si O Si O O O O O O Si O O Si O O O O Si O Si O Si O O O O O O Si O O O Si O Si O Si Si O Si O Si Si O O Si O O O O O O O Si O Si O O O O O O O O O O Hf O O O O O O Hf Hf O Hf Hf Hf Hf O Hf O O Hf Hf Hf O O O O O O Hf Hf O O O O O O O Hf O O Hf O O O O O Hf O Hf O O O O O O O Hf O Hf O Hf Hf O O O Hf O Hf Hf B O O O O Ga O B O O O O O B B B O O B Ga", "tags": "11100111110010101000110110011010100010101011100001110010100110110111010111121121121111111211121121112122112111212211122121112212122112112111221111111111111111111111", "positions_angstrom": [[8.16, 1.748, 15.57], [4.312, 4.738, 10.757], [3.897, 7.406, 10.859], [3.596, 3.694, 6.832], [5.059, 10.08, 8.652], [3.154, 7.144, 14.126], [1.432, 6.185, 16.618], [4.601, 3.395, 14.618], [5.044, 10.35, 15.362], [2.833, -0.087, 13.295], [6.963, 6.134, 8.419], [6.933, 4.547, 8.71], [9.795, 9.52, 11.23], [4.485, 0.013, 5.441], [2.244, 6.479, 15.261], [4.47, 0.942, 7.956], [2.011, 0.426, 11.944], [0.477, 1.61, 8.099], [4.698, 9.013, 7.504], [1.615, 8.083, 7.291], [3.583, 6.027, 13.02], [10.208, 5.796, 9.567], [4.222, 6.594, 6.785], [9.54, 2.459, 16.075], [7.942, 3.699, 11.01], [10.227, 4.294, 7.441], [6.672, 10.283, 8.818], [4.646, 8.728, 11.338], [1.915, 0.027, 14.627], [5.058, 1.201, 6.438], [5.757, 3.75, 16.965], [3.952, 9.093, 6.04], [10.007, 10.439, 9.926], [4.401, 7.62, 5.504], [2.312, 8.982, 6.082], [0.42, 6.954, 7.218], [2.168, 8.234, 13.308], [8.428, 6.353, 7.717], [4.356, 3.352, 9.896], [5.656, 6.439, 7.527], [0.626, 8.669, 11.585], [4.059, 3.789, 8.379], [2.847, 1.852, 11.966], [3.441, 2.178, 10.514], [7.23, 3.258, 9.633], [4.502, 2.638, 5.988], [7.608, 0.792, 7.919], [0.862, 3.185, 7.916], [8.03, 2.126, 8.791], [7.366, 7.48, 11.14], [6.944, 2.252, 14.653], [0.769, 4.879, 10.384], [9.959, 5.845, 7.957], [2.048, 3.235, 6.816], [8.601, 8.458, 10.991], [10.395, 0.1, 8.353], [6.808, 7.1, 9.682], [1.39, 3.783, 9.343], [3.802, 5.15, 6.183], [4.512, 9.762, 10.121], [4.195, 9.465, 12.741], [8.996, 0.065, 7.49], [8.52, 4.4, 13.554], [3.461, 5.941, 11.392], [0.916, 9.347, 8.092], [7.53, 4.561, 12.331], [5.797, 2.648, 10.004], [6.111, 8.251, 11.857], [6.688, 1.162, 6.603], [1.947, 5.841, 10.891], [2.917, 7.122, 7.7], [7.649, 6.142, 11.951], [6.915, 8.434, 15.652], [0.81, 0.838, 20.054], [4.444, 7.889, 14.787], [6.25, 0.273, 24.208], [5.241, 1.827, 15.711], [8.592, 7.688, 17.225], [8.18, 6.05, 22.568], [1.146, 3.401, 19.491], [6.188, 1.882, 19.533], [9.444, 4.009, 21.826], [1.98, 4.828, 17.372], [6.464, 10.311, 19.503], [2.107, 8.787, 18.842], [0.178, 8.633, 19.541], [0.57, 0.75, 15.993], [7.309, 3.092, 18.343], [-0.292, 2.371, 20.775], [4.777, 5.85, 23.077], [8.446, 7.288, 20.293], [5.093, 2.354, 21.277], [-0.006, 5.491, 16.24], [3.09, 9.441, 23.036], [5.178, 8.439, 16.786], [9.823, 5.913, 21.232], [7.116, 7.628, 21.861], [3.113, -0.041, 20.019], [1.977, 10.323, 17.53], [2.073, 3.171, 12.377], [6.162, 4.851, 24.051], [0.107, 4.245, 11.717], [-0.118, 7.55, 22.331], [5.01, 9.892, 23.017], [4.746, 6.978, 19.648], [5.899, 8.548, 20.404], [6.924, 2.716, 22.118], [5.623, 6.198, 21.315], [3.628, 2.685, 19.851], [2.945, 7.764, 20.574], [1.502, 2.513, 21.952], [8.921, 0.552, 14.694], [2.254, 0.584, 21.78], [5.575, 7.92, 23.188], [8.378, 4.536, 17.308], [7.999, 6.108, 18.544], [0.694, 4.075, 14.04], [5.895, 0.305, 21.4], [4.136, 4.136, 22.054], [6.179, 7.158, 18.133], [3.023, 6.581, 23.579], [2.421, 4.134, 20.973], [3.783, 2.176, 17.268], [9.851, 5.601, 14.267], [8.058, 9.307, 22.479], [9.402, 0.841, 21.923], [7.234, 10.037, 13.289], [8.414, 2.437, 24.157], [6.037, 4.169, 12.811], [1.35, 5.676, 21.545], [3.97, 1.327, 22.604], [-0.123, 3.869, 17.714], [3.642, 5.238, 19.545], [7.692, 0.965, 23.038], [6.804, 4.731, 19.375], [9.722, 9.362, 21.247], [7.816, 4.092, 23.252], [9.154, 2.658, 19.042], [9.863, 5.409, 19.216], [1.1, 2.225, 17.246], [1.973, 7.708, 22.335], [0.968, 9.64, 22.084], [2.322, 1.444, 18.688], [3.786, 4.134, 17.888], [5.513, 4.914, 16.182], [8.411, 9.942, 19.491], [0.279, 6.825, 13.045], [3.761, 1.329, 13.239], [9.871, 10.11, 16.878], [9.447, 9.037, 18.202], [4.527, 5.653, 16.745], [8.476, 10.484, 13.477], [7.206, 1.485, 16.922], [3.744, 7.929, 18.088], [1.252, 7.47, 17.527], [6.098, 5.16, 14.984], [5.478, 9.99, 17.902], [0.97, 7.88, 12.635], [0.934, 3.805, 12.765], [8.126, 7.79, 15.866], [8.761, 7.177, 14.888], [9.443, 10.447, 12.508], [5.58, 4.196, 14.098], [5.825, 9.293, 14.081]]}, "run_times": ["melt and quench of 2 cells with the learned potential PET-MAD, 64 runs (164 atoms): 2,203 to 5,410 s each on 4 vCPUs (AMD EPYC, Intel Xeon).", "r²SCAN relaxation, 128 runs (164 atoms): 99 to 746 s each on 16 vCPUs (AMD EPYC, Intel Xeon).", "HSE06 single point, 4 runs (164 atoms): 382 to 985 s each on 16 vCPUs (AMD EPYC, Intel Xeon)."]}